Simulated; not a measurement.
{"material": "amorphous Ta₆₉Lu₃₁ oxide", "family": "amorphous high-κ oxides", "design": {"base": "Ta", "second": "Lu", "second_percent": 31, "third": null, "third_percent": 0, "fourth": null, "fourth_percent": 0, "nitrogen": 0}, "nominal_atomic_percent": {"Lu": 9.72, "O": 68.65, "Ta": 21.63}, "method": "One cell of this glass, which learned potentials quenched from the melt and DFT then relaxed. One cell's values scatter about the glass's. Springs kept the hot anions from pairing. So fast a quench leaves more disorder than a real glass has, and the composition may really crystallise or unmix. VASP then calculated the cells in r²SCAN+rVV10 at one k-point, without spin. A cell counts as relaxed if no force is over 0.15 eV/Å. A learned potential proposes how the ions follow a strain or a field, and directions in which it slides are pinned. That can leave one cell's modulus a fifth too high. The moduli are Voigt's averages, an upper bound. Neighbours are counted within 1.32 times the cation's usual distance to its three nearest anions, and their means are over the cations. The mean bond length averages each kind of bond's median. The formation energy is from the elements' crystals and molecules, whose runs had their own cutoff and k-meshes, with no correction. The electrons' responses are plain r²SCAN's. The spectrum is of independent electrons on a finer mesh, with the empty bands raised by HSE06's shift. Tauc's line is fitted where α is 30,000 to 200,000 per cm, and no gap is given where it ends well below the cells' lowest transitions. The index is at 633 nm, from ε∞ in a finite field, with that spectrum's dispersion.", "check_against_measurements": {"summary": "Against measurements on dense films and bulk glasses of oxides and oxynitrides, this method's mean error, and its root-mean-square error in a change, were: density 1% low and 5% (45 cases); Young's modulus 18% low and 21% (29 cases); index 1% high and 3% (34 cases); dielectric constant κ 3% low and 37% (76 cases); Tauc gap 13% low and 23% (31 cases, and 1 with no value). Over amorphous materials of all sorts, they were 1% high and 2% for 50 bond lengths, and 1% high and 13% for 53 coordination numbers. No formation energy or thermal conductivity was compared.", "properties": {"density": {"bar": "met", "least_change_taken_as_resolved": "12%"}, "Young's modulus": {"bar": "missed, with an error in a change of 21% (23% among films), against a bar of 11% and 64% for predicting no change", "least_change_taken_as_resolved": "26%"}, "refractive index": {"bar": "missed, with an error in a change of 4.1% among films, against a bar of 3.5% and 19% for predicting no change", "least_change_taken_as_resolved": "7%"}, "dielectric constant κ": {"bar": "missed, with an error in a change of 37% (45% among films), against a bar of 15% and 90% for predicting no change", "least_change_taken_as_resolved": "57%"}, "Tauc gap": {"bar": "missed, with an error in a change of 23%, against a bar of 9% and 39% for predicting no change", "least_change_taken_as_resolved": "26%"}, "mean bond length": {"bar": "missed, with an error in a change of 2.7% among films, against a bar of 2% and 22% for predicting no change", "least_change_taken_as_resolved": "4%"}, "mean coordination number": {"bar": "missed, with an error in a change of 13% (15% among films), against a bar of 10% and 69% for predicting no change", "least_change_taken_as_resolved": "17%"}}}, "atoms_in_the_cell": {"Lu": 10, "O": 70, "Ta": 22}, "density_g_per_cm3": 7.91, "youngs_modulus_gpa": 90.733, "mean_coordination": 5.781, "mean_bond_length_angstrom": 2.055, "formation_energy_ev_per_atom": -3.232, "static_dielectric_constant": 15.911, "refractive_index": 2.035, "tauc_gap_ev": 4.729, "bulk_modulus_gpa": 56.114, "shear_modulus_gpa": 36.868, "electronic_dielectric_constant": 3.99, "hse06_gap_between_levels_at_gamma_ev": 4.747, "failures": [], "structure_from_the_learned_potential": {"cubic_cell_side_angstrom": 11.312, "positions_angstrom": {"Lu": [[8.544, 5.405, 5.307], [11.297, 0.544, 3.074], [2.998, 9.419, 10.741], [5.064, 2.282, 1.98], [7.566, 8.224, 0.121], [6.247, 10.471, 5.795], [2.786, 0.021, 7.96], [4.909, 4.347, 4.402], [0.796, 2.004, 5.915], [6.229, 7.179, 7.622]], "O": [[4.538, 4.854, 10.739], [4.9, 2.744, 8.543], [1.187, 1.77, 1.534], [6.953, 10.617, 0.585], [0.757, 6.038, 10.872], [6.002, 8.355, 2.046], [1.704, 11.131, 10.603], [1.07, 3.012, 3.901], [8.677, 8.65, 1.92], [11.119, 7.219, 2.133], [0.689, 6.999, 7.876], [10.464, 9.34, 6.898], [4.55, 3.993, 6.485], [6.863, 6.23, 0.766], [11.173, 9.795, 3.319], [6.661, 0.759, 2.592], [4.543, 10.851, 3.562], [9.567, 0.349, 1.902], [2.436, 2.028, 9.011], [9.332, 6.452, 7.096], [2.335, 8.336, 6.171], [9.559, 7.692, 4.767], [6.482, 9.343, 7.604], [9.503, 0.2, 8.664], [5.062, 6.43, 3.807], [6.135, 4.031, 2.524], [3.491, 3.715, 2.507], [4.181, 10.881, 9.561], [10.471, 4.439, 5.085], [10.483, 2.046, 7.395], [4.09, 10.831, 6.274], [8.374, 2.864, 1.95], [9.956, 4.177, 9.58], [4.536, 10.34, 0.846], [1.947, 3.773, 0.156], [2.638, 7.968, 3.472], [0.818, 0.092, 7.098], [2.667, 4.876, 8.77], [3.783, 1.516, 0.205], [1.566, 3.991, 6.464], [3.063, 7.253, 9.879], [9.154, 6.894, 10.578], [0.541, 6.716, 5.211], [0.044, 2.002, 10.16], [1.158, 5.269, 2.828], [7.805, 6.059, 3.268], [7.022, 9.588, 3.932], [2.927, 1.792, 6.479], [1.866, 0.552, 4.322], [8.3, 9.237, 9.715], [2.989, 6.22, 1.087], [5.102, 8.518, 5.074], [2.978, 5.568, 4.901], [2.339, 9.295, 8.606], [4.515, 2.179, 4.158], [6.169, 1.366, 6.4], [10.447, 0.759, 5.076], [4.142, 6.942, 7.15], [7.506, 4.175, 11.066], [6.229, 7.259, 9.828], [9.676, 5.0, 1.268], [6.474, 5.082, 8.405], [6.947, 4.041, 5.649], [8.804, 1.586, 10.725], [1.748, 8.723, 0.942], [7.089, 7.02, 5.628], [6.282, 1.836, 0.286], [6.612, 0.324, 9.385], [8.287, 10.853, 6.587], [7.97, 2.709, 8.202]], "Ta": [[3.619, 0.677, 4.84], [10.049, 8.39, 3.076], [1.747, 1.616, 10.825], [10.241, 5.509, 10.879], [10.227, 11.291, 6.819], [7.704, 4.715, 1.661], [7.77, 10.484, 8.549], [2.474, 7.573, 7.99], [6.38, 2.991, 7.206], [1.751, 3.572, 2.139], [8.137, 1.199, 1.137], [0.945, 4.897, 4.88], [1.735, 7.273, 2.005], [6.268, 5.386, 10.27], [3.552, 7.416, 5.065], [5.951, 10.262, 2.352], [3.281, 3.352, 7.738], [5.305, 0.342, 10.866], [9.658, 2.293, 9.15], [6.562, 7.565, 3.853], [2.679, 5.458, 10.63], [10.671, 7.525, 6.523]]}}, "structure_relaxed_by_dft": {"cubic_cell_side_angstrom": 11.288, "positions_angstrom": {"Lu": [[8.537, 5.39, 5.322], [11.237, 0.539, 3.061], [3.004, 9.386, 10.689], [5.021, 2.248, 1.975], [7.523, 8.213, 0.141], [6.209, 10.449, 5.773], [2.744, 0.03, 7.956], [4.919, 4.334, 4.391], [0.759, 2.048, 5.884], [6.279, 7.139, 7.617]], "O": [[4.545, 4.775, 10.738], [4.865, 2.731, 8.525], [1.177, 1.742, 1.499], [6.921, 10.575, 0.57], [0.833, 6.12, 11.071], [5.932, 8.332, 2.027], [1.719, 11.108, 10.456], [1.059, 3.017, 3.87], [8.558, 8.54, 2.032], [11.046, 7.191, 2.126], [0.69, 6.974, 7.908], [10.416, 9.323, 6.922], [4.543, 3.997, 6.485], [6.864, 6.186, 0.784], [11.117, 9.764, 3.366], [6.644, 0.762, 2.584], [4.51, 10.858, 3.536], [9.522, 0.251, 1.843], [2.403, 2.074, 8.977], [9.237, 6.464, 7.161], [2.324, 8.279, 6.138], [9.556, 7.615, 4.808], [6.457, 9.314, 7.591], [9.472, 0.228, 8.636], [5.074, 6.413, 3.792], [6.145, 3.978, 2.511], [3.466, 3.701, 2.468], [4.21, 10.839, 9.498], [10.462, 4.419, 5.088], [10.459, 2.06, 7.387], [4.051, 10.796, 6.256], [8.414, 2.825, 1.985], [10.005, 4.215, 9.592], [4.505, 10.341, 0.833], [1.921, 3.778, 0.121], [2.564, 7.902, 3.42], [0.806, 0.089, 7.026], [2.674, 4.943, 8.742], [3.754, 1.517, 0.163], [1.584, 4.02, 6.448], [3.097, 7.24, 9.859], [9.181, 6.913, 10.654], [0.536, 6.708, 5.258], [0.029, 1.987, 10.138], [1.178, 5.28, 2.805], [7.822, 6.001, 3.265], [7.014, 9.593, 3.898], [2.904, 1.808, 6.452], [1.825, 0.547, 4.293], [8.298, 9.207, 9.693], [3.097, 6.258, 1.085], [5.079, 8.537, 4.953], [2.982, 5.542, 4.85], [2.375, 9.246, 8.551], [4.497, 2.174, 4.155], [6.148, 1.361, 6.395], [10.382, 0.807, 5.048], [4.189, 6.928, 7.073], [7.523, 4.133, 11.065], [6.223, 7.225, 9.839], [9.713, 4.931, 1.287], [6.477, 5.043, 8.409], [6.909, 4.048, 5.641], [8.779, 1.606, 10.696], [1.699, 8.76, 0.916], [7.072, 7.035, 5.587], [6.27, 1.829, 0.284], [6.631, 0.338, 9.364], [8.266, 10.808, 6.549], [7.954, 2.734, 8.195]], "Ta": [[3.569, 0.688, 4.843], [10.008, 8.344, 3.122], [1.746, 1.613, 10.788], [10.292, 5.535, 10.919], [10.189, 0.006, 6.796], [7.727, 4.673, 1.69], [7.767, 10.455, 8.521], [2.506, 7.516, 7.939], [6.347, 2.994, 7.214], [1.716, 3.556, 2.11], [8.116, 1.189, 1.129], [0.959, 4.928, 4.845], [1.691, 7.245, 1.898], [6.277, 5.341, 10.282], [3.547, 7.399, 4.989], [5.915, 10.249, 2.349], [3.236, 3.385, 7.71], [5.302, 0.337, 10.817], [9.643, 2.338, 9.146], [6.577, 7.562, 3.799], [2.735, 5.46, 10.642], [10.624, 7.503, 6.59]]}}, "run_times": ["melt and quench on the learned potential PET-MAD-S 1.6 (with VASP's single points, to correct its pressure), 6 runs (102 atoms): 5,864 to 8,904 s each on 4 vCPUs (AMD EPYC, Intel Xeon).", "r²SCAN+rVV10 relaxation in VASP, 6 runs (102 atoms): 3,746 to 5,609 s each on 16 vCPUs (AMD EPYC).", "r²SCAN response to a field in VASP, 4 runs (102 atoms): 2,266 to 7,166 s each on 16 vCPUs (AMD EPYC, Intel Xeon).", "r²SCAN+rVV10 force constants in VASP, 4 runs (102 atoms): 1,150 to 1,362 s each on 16 vCPUs (AMD EPYC).", "r²SCAN+rVV10 elastic constants in VASP, 6 runs (102 atoms): 1,557 to 2,297 s each on 16 vCPUs (AMD EPYC, Intel Xeon).", "HSE06 levels in VASP, 4 runs (102 atoms): 448 to 818 s each on 16 vCPUs (AMD EPYC).", "r²SCAN optical spectrum in VASP, 4 runs (102 atoms): 943 to 2,125 s each on 16 vCPUs (AMD EPYC)."]}